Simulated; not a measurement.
{"material": "amorphous C₆₄Si₁₉B₁₇ at 2.982 g/cm³", "nominal_atomic_percent": {"B": 17.0, "C": 64.0, "Si": 19.0}, "how_its_cells_were_made": "Learned potentials (NEPs) cooled 6 melts of about 100 atoms (starting temperature 4100 to 4600 K) at 9 to 38 K/ps, at the stated density. Of several coolings of each, the amorphous one of lowest energy was annealed by the learned potential PET-MAD. The amorphous ones were 4 from NEP89 and 2 from the NEP fitted to PBEsol. VASP, in r²SCAN+rVV10 without spin, then relaxed each glass's atoms at 0 K. Springs hindered gas molecules from forming while it was hot. The density is an input. So fast a quench leaves far more dangling bonds than a real film has, and the composition may really crystallise or unmix.", "cell": "Number 5 of 6. One cell's values scatter about the glass's.", "atoms_in_the_cell": {"B": 16, "C": 63, "Si": 19}, "structure": {"method": "A learned potential's quench, last relaxed in r²SCAN+rVV10 by our DFT code.", "cubic_cell_side_angstrom": 9.34, "positions_angstrom": {"B": [[7.7, 0.87, 6.89], [1.61, 5.66, 8.43], [4.52, 6.06, 6.73], [8.81, 2.47, 5.96], [7.86, 3.17, 0.79], [5.48, 2.85, 1.48], [8.64, 4.98, 6.79], [6.36, 6.19, 6.72], [5.28, 5.49, 1.83], [5.22, 7.21, 5.47], [8.11, 3.11, 8.37], [0.69, 2.49, 1.47], [5.72, 2.71, 7.63], [7.97, 5.46, 0.87], [2.38, 6.02, 5.51], [6.65, 3.54, 6.05]], "C": [[5.36, 7.11, 3.81], [2.61, 7.56, 5.57], [4.71, 1.67, 6.9], [3.16, 0.21, 9.13], [8.93, 6.41, 7.13], [1.6, 8.39, 6.35], [5.89, 0.23, 8.64], [9.34, 1.03, 6.61], [2.11, 4.26, 2.47], [2.99, 3.42, 3.39], [6.96, 2.6, 1.9], [1.31, 8.38, 3.6], [7.62, 4.32, 9.14], [4.6, 1.56, 1.39], [4.92, 4.21, 1.06], [7.24, 0.01, 8.27], [7.81, 5.19, 3.3], [1.91, 5.62, 3.12], [3.42, 5.03, 6.11], [1.9, 0.02, 8.61], [7.24, 1.11, 2.12], [8.4, 8.11, 2.77], [3.94, 8.37, 0.12], [5.46, 6.14, 8.1], [4.91, 8.43, 3.21], [0.57, 3.77, 2.4], [1.73, 8.07, 7.79], [4.52, 5.91, 3.28], [5.73, 3.17, 4.79], [6.16, 7.22, 9.22], [0.69, 0.17, 4.39], [3.92, 1.51, 0.01], [7.36, 2.47, 7.12], [2.83, 1.57, 5.38], [2.7, 7.85, 4.05], [0.61, 6.18, 2.69], [0.3, 3.88, 6.21], [3.29, 1.89, 6.64], [3.99, 7.59, 6.23], [0.65, 4.27, 4.83], [0.69, 6.85, 8.03], [8.98, 8.49, 1.35], [7.68, 7.22, 7.17], [2.68, 5.9, 0.11], [7.01, 0.34, 5.33], [0.28, 7.41, 3.23], [6.47, 6.37, 1.18], [3.08, 6.59, 3.09], [3.05, 2.69, 9.02], [8.46, 2.49, 4.34], [5.4, 8.52, 0.18], [9.1, 2.18, 0.13], [1.44, 5.34, 4.54], [3.76, 8.88, 3.85], [8.98, 5.11, 2.27], [3.8, 0.92, 4.36], [2.53, 2.6, 7.7], [1.65, 1.43, 2.08], [7.2, 4.96, 6.19], [7.42, 7.82, 8.48], [5.09, 1.37, 8.34], [0.31, 3.27, 3.84], [0.73, 9.33, 5.83]], "Si": [[0.92, 1.48, 8.11], [8.32, 5.92, 4.94], [7.09, 3.48, 3.59], [5.44, 1.36, 5.21], [2.88, 7.31, 1.33], [5.78, 4.4, 8.72], [3.39, 1.84, 2.69], [7.16, 7.9, 5.59], [5.66, 0.13, 1.9], [8.16, 0.61, 3.77], [8.83, 7.13, 0.12], [3.44, 7.2, 8.1], [8.15, 0.59, 0.61], [1.39, 8.98, 1.76], [3.1, 4.26, 0.8], [4.22, 4.29, 4.47], [7.0, 6.87, 2.86], [1.52, 1.86, 4.1], [1.92, 4.22, 7.09]]}}, "density": {"method": "It's an input.", "g_per_cm3": 2.98}, "pressure": {"method": "The static pressure at that density, in r²SCAN+rVV10 by our DFT code.", "known_error": "It was within 1.5 GPa of VASP's in 19 films. It depends on the quench, and isn't a prediction of a deposited film's stress.", "gpa": 5.9}, "thermal_conductivity": {"method": "Calculated by the harmonic theory of Allen and Feldman, in r²SCAN+rVV10 without spin, by our plane-wave PAW DFT code. That relaxed the cell's atoms again at its volume, to 0.003 eV/Å, and found its force constants by perturbation theory, at 500 eV and the k-point (¼, ¼, ¼). They were interpolated to 4×4×4 wavevectors. The long-ranged forces of the Born charges are left out in this cell, where the filled and empty levels at that k-point, which may be a defect's, lie within 0.5 eV, and the levels there are smeared by 0.05 eV. A mode's diffusivity sums its couplings to the others by the heat flux, and we gave that sum's delta function a Gaussian's standard deviation of 2.3 meV, which is four spacings of the lower half of the modes. The modes have Bose–Einstein statistics, and the structure is frozen at every temperature. Anharmonicity, the long free paths of sound waves, any electrons' heat and a film's interfaces are left out.", "known_error": "It failed its check, and can read far too low. For 17 films of silicon nitride, silicon and carbon at room temperature, it gave a median 0.7 of the measured value, and 0.4 to 1.0 for eight in ten. It told them apart no better than one constant does. Hydrogenated silicon came out at a third of the measured value, and a bulk diamond-like carbon at under a tenth. Three carbon films read 0.8 to 1.5 at room temperature, and 0.4 to 0.9 at 100 K.", "cautions": ["Some of these results are doubtful; see the notes after them."], "at_300_k_w_per_m_k": 1.43, "along_x_y_and_z_at_300_k_w_per_m_k": [1.41, 1.57, 1.3], "by_temperature_w_per_m_k": {"100 K": 0.45, "150 K": 0.775, "200 K": 1.05, "250 K": 1.26, "300 K": 1.43, "400 K": 1.65, "500 K": 1.78, "600 K": 1.86}, "notes_on_the_results": {"cautions": ["In this cell, halving or doubling the Gaussian changes the value at 300 K by 11%.", "In this cell, halving or doubling the Gaussian changes the value at 100 K by 31%."]}}, "run_times": ["r²SCAN+rVV10 relaxation, perturbation theory and Allen–Feldman sums in our DFT code (98 atoms): 290 s on 16 vCPUs (AMD EPYC)."]}